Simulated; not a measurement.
{"formula": "NbRuAs", "space_group": "F-43m", "property": "band gap under pressure", "method": {"name": "r²SCAN, from cells of slightly less and more volume with the shape and atoms relaxed, at 0 K", "program": "dft", "known_error": "In our tests of r²SCAN on nine mostly stiff crystals without moments, the gap's dE/d ln V was on average 1.0 eV from the measured one and its dE/dP 7 meV per GPa, though a soft crystal's error per GPa can be many times that."}, "caution": "Some of these results are doubtful; see the notes after them.", "structure": {"cell": {"a": 5.935}, "sites": [["Nb", "4a", 0, 0, 0], ["Ru", "4c", 0.25, 0.25, 0.25], ["As", "4b", 0.5, 0.5, 0.5]], "relaxed_in": "r²SCAN", "starting_structure": "a calculated one from the Alexandria database"}, "values": {"gap_slope_with_pressure_meV_per_GPa": -6.5, "gap_slope_with_log_volume_eV": 1.29, "least_direct_gap_slope_with_log_volume_eV": null, "hydrostatic_bulk_modulus_GPa": 198}, "ground_state": {"method": "r²SCAN", "program": "dft", "energy_above_hull_meV_per_atom": 0, "band_gap_eV": 0.57, "magnetic_order": "none"}, "notes_on_the_results": {"notes": ["With 2% less and more volume (steps of 0.02 in ln V), and the shape and atoms relaxed, the pressure changes by +4.13 and −3.78 GPa, which is a bulk modulus of 198 GPa.", "The r²SCAN gap changes by −27 meV when squeezed and by +25 meV when stretched, so dE/d ln V is 1.29 eV and dE/dP is −6.5 meV per GPa.", "The least direct gap changes by −9 meV when squeezed and by −4 meV when stretched. Those make no single slope. The squeezed side alone gives a dE/d ln V of 0.44 eV and the stretched side −0.22, and neither counts as a result.", "The remaining notes are on the crystal's structure and ground state.", "At its size, the gap in r²SCAN is typically 20 to 40% too narrow, by our tests, and can be under half the real one."]}, "run_times": {"this_property": ["r²SCAN relaxation in a fixed cell, 3 runs (3 atoms, 9×9×9 k-mesh, 1 step): 6 to 8 s each on 4 vCPUs (Intel Xeon), summing to 20 s.", "r²SCAN single point with band energies, 3 runs (3 atoms, 432 k-points, bands at 35 k-points): 9 s each on 4 vCPUs (Intel Xeon), summing to 27 s.", "Together these used 3.1 vCPU-minutes."]}}